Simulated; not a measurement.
{"formula": "Mg3AsN", "space_group": "R-3c", "property": "effective masses", "method": {"name": "r²SCAN without spin–orbit coupling or phonons, as the bare bands' conductivity masses, averaged over each edge's carriers at 300 K", "program": "The DFT code and BoltzTraP2 26.3.1", "known_error": "In our tests against HSE06 with spin–orbit coupling, r²SCAN's mean masses were 8% off for the electrons of 12 semiconductors and 13% off for the holes of nine, which were mostly too light."}, "notes": ["A carrier's mass is the harmonic mean over directions.", "The distance to the next band is the least at one k-point, among the states within 0.1 eV of the edge.", "The remaining notes are on the crystal's structure and ground state.", "The gap in r²SCAN is typically 20 to 30% too narrow, by our tests."], "values": {"electron_mass_mₑ": 0.33, "electron_density_of_states_mass_mₑ": 0.75, "effective_density_of_conduction_states_at_300_K_per_cm3": 1.6e+19, "conduction_bottom_at": "Γ", "distance_to_the_next_conduction_band_eV": 0.0, "hole_mass_mₑ": 0.59, "hole_masses_by_direction_mₑ": {"in the ab plane": 0.69, "along c": 0.46}, "hole_density_of_states_mass_mₑ": 0.64, "effective_density_of_valence_states_at_300_K_per_cm3": 1.3e+19, "valence_top_at": "Γ", "distance_to_the_next_valence_band_eV": 0.0}, "structure": {"cell": {"a": 5.955, "c": 14.539}, "sites": [["Mg", "18e", 0.4728, 0, 0.25], ["As", "6a", 0, 0, 0.25], ["N", "6b", 0, 0, 0]], "relaxed_in": "r²SCAN", "starting_structure": "a calculated one from the Alexandria database"}, "ground_state": {"method": "r²SCAN", "program": "dft", "energy_above_hull_meV_per_atom": 0, "magnetic_order": "none"}, "notes_on_the_results": {"notes": ["Two bands meet at the conduction bottom, to within 5 meV."]}, "run_times": {"this_property": ["r²SCAN single point with band energies (10 atoms, 4×4×4 k-mesh, bands at 44 k-points): 8 s on 4 vCPUs (AMD EPYC).", "r²SCAN single point with band energies, 5 runs (10 atoms, 4×4×4 k-mesh): from 5 s (bands at 263 k-points) to 10 s (bands at 320 k-points) on 16 vCPUs (AMD EPYC), summing to 36 s.", "BoltzTraP2, band interpolation and Boltzmann transport (10 atoms, 6 bands, 698 irreducible k-points): 24 s on 4 vCPUs (AMD EPYC).", "Together these used 12 vCPU-minutes."]}}